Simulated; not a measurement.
{"formula": "Ca3PdGa3", "space_group": "C2/m", "property": "Bader charges", "method": {"name": "r²SCAN, with Bader's analysis of the density", "program": "our DFT code", "known_error": "In our tests on over 100 crystals, our DFT code's and VASP's mean charges of an element differed by 0.01 e in the median, and by about 0.3 e at most, in perchlorates, where our DFT code's match a calculation with all the electrons."}, "notes": ["Sites are numbered by element in the order of the structure's list, and are given only where an element's atoms differ by 0.05 e or more.", "A Bader charge is not an oxidation state: in a salt it's usually smaller, and in an alloy it also counts how the atoms share the space.", "Our own script averages the atoms' charges, and gives any maximum of the density on a bond between two like atoms of a non-metal or metalloid to those atoms.", "Electrons between the atoms, as in an electride, count as an atom's unless the density has a maximum there."], "values": {"mean_charges_e": {"Ca": 1.35, "Pd": -1.19, "Ga": -0.95}, "charges_of_unlike_sites_e": {"Ga1": -0.28, "Ga2": -1.39, "Ga3": -1.2}, "mean_basin_volumes_Å3": {"Ca": 15.6, "Pd": 26.9, "Ga": 30.8}}, "structure": {"cell": {"a": 10.765, "b": 4.503, "c": 14.64, "beta": 110.73}, "sites": [["Ca", "4i", 0.027, 0, 0.3819], ["Ca", "4i", 0.1053, 0, 0.9238], ["Ca", "4i", 0.2491, 0, 0.2311], ["Pd", "4i", 0.2562, 0, 0.5953], ["Ga", "4i", 0.3566, 0, 0.4577], ["Ga", "4i", 0.398, 0, 0.9217], ["Ga", "4i", 0.4478, 0, 0.7629]], "relaxed_in": "r²SCAN", "starting_structure": "a calculated one from the Alexandria database"}, "ground_state": {"method": "r²SCAN", "program": "our DFT code", "energy_above_hull_meV_per_atom": 31, "magnetic_order": "none"}, "run_times": {"this_property": ["Our DFT code, r²SCAN single point with Bader charges (14 atoms, 288 k-points): 25 s on 16 vCPUs (AMD EPYC)."]}}